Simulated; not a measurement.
{"material": "amorphous SiO₂/largely crystalline HfO₂ with an oxide layer of 75% Ti and 25% Sn", "family": "dipole layers between amorphous silica and largely crystalline hafnia", "design": {"dopant": "Sn", "codopant": "Ti", "share": 75}, "added_cations_1e14_per_cm2": {"Sn": 1.81, "Ti": 5.44}, "method": "Learned potentials made this structure. NEP89 quenched the two films, and PET-MAD relaxed them, and then, with every mass set to 25 u, melted the middle of the stack at 5000 K, held it at 3200 K for 4.5 ps, cooled it to 1400 K in 9 ps and then to 100 K, and relaxed it. r²SCAN at 500 eV (PAW, Γ point, dipole correction) then relaxed it for up to 12 steps, towards 0.12 eV/Å. Atoms tagged 0 stayed where the potentials put them, and those tagged 2 moved as one body. The undoped stacks' and crystalline oxides' values were calculated beforehand in the DFT code, with the same PAW files. A threshold shift is the vacuum step of a blank, which is the same stack with a layer of HfO₂, less this stack's.", "check_against_measurements": "This method missed its check: for six elements, differences between mean shifts were 0.32 V off, where 0.25 was allowed and predicting no change gives 0.44. That supports a large change's direction, and not its size. The other quantities are unchecked. No measured shift was compared for Sn. Measured with Ti alone, in other stacks: about +0.25 V for 1 nm of its oxide (Maeng et al., Applied Physics Letters 96, 082905, 2010).", "limits": "There is no silicon channel, gate metal or fixed charge, and the layer was put at the interface by hand. The potentials have no explicit long-range electrostatics. PET-MAD's energies favour large dipoles more than r²SCAN's do, so it probably exaggerates differences between layers. The slab's free faces can set its gap. The melt's height is fixed by an assumed volume for each oxide, which the added thickness mostly repeats.", "note": "This is one small glass. Its step scatters from glass to glass by 0.6 to 1.2 V, depending on the layer, so only the mean of many is a prediction. A state's shares are as the DFT code divides it among the atoms, and another division would give other shares.", "zero_of_the_shifts": "The blank only adds HfO₂ to HfO₂, which should shift nothing, yet its vacuum step lies 0.26 ± 0.05 V from that of the stack with no layer, for an unknown cause. So the zero of these shifts is unsure by about that much, and those from the blank were mostly more negative than the measured ones. This layer's mean shift is negative from the blank and positive from the stack with no layer, so the calculation doesn't show which way it moves a threshold.", "threshold_shift_of_all_cells_V": {"mean": -0.15, "standard_error": 0.065, "cells": 123, "mean_from_the_stack_with_no_layer": 0.126}, "r2SCAN": {"vacuum_step_hafnia_less_silica_eV": -1.375, "slab_gap_eV": 3.267, "highest_filled_state_shares": {"O": 0.95, "Si": 0.0, "Hf": 0.04, "Ti": 0.0, "Sn": 0.01}, "lowest_empty_state_shares": {"O": 0.42, "Si": 0.01, "Hf": 0.02, "Ti": 0.27, "Sn": 0.29}, "threshold_shift_V": 0.491, "largest_force_left_eV_per_angstrom": 0.119, "dopants": {"Sn": {"effective_coordination_number": 4.66, "oxygen_bond_angstrom": 1.997, "share_of_its_oxygens_on_Si": 0.2, "share_of_its_oxygens_on_Hf": 0.6}, "Ti": {"effective_coordination_number": 4.32, "oxygen_bond_angstrom": 1.861, "share_of_its_oxygens_on_Si": 0.3, "share_of_its_oxygens_on_Hf": 0.43}}, "Si_O_Si_bridges": 43, "oxygens_on_one_Si": 10, "O_O_bonds": 0}, "structure_from_the_learned_potentials": {"cell_angstrom": [10.5, 10.5, 29.0], "elements": "O Si O O O O Si O O O Si O O Si O O Si Si Si O O Si O O O Si Si O Si O O O Si O O Si Si O O Si O Si O Si O O O O Si Si O O Si O O Si O O Si O O O O O O O Si O O O Si O O O Hf O O O O O Hf O O Hf O O Hf O O O Hf O O O Hf O O O Hf O Hf O O O O O O O O O O O Hf O O Hf Hf Hf O O Hf O O Hf Hf Hf Hf Hf Hf Hf O O O Hf Hf Hf O O O O O O Hf O O Ti O Ti O O O Ti O Sn Ti O O O O Sn O O O Ti O O O Ti", "tags": "010010001011001101110100101100110100100110001000000100100001011101101111112212221112112212212112212111222112122222112122222121222111111121111212111111111111111111111111", "positions_angstrom": [[7.891, 5.193, 6.538], [9.288, 1.762, 10.527], [6.822, 0.282, 8.267], [1.609, 0.13, 8.218], [1.624, 1.618, 10.547], [0.536, 1.276, 6.096], [8.693, 3.921, 7.202], [8.406, 7.182, 8.239], [2.466, 9.847, 11.525], [0.491, 7.145, 8.131], [8.948, 4.632, 10.315], [7.755, 1.865, 10.063], [2.058, 3.404, 5.588], [9.74, 7.282, 9.177], [9.775, 6.041, 10.282], [7.276, 9.238, 10.107], [4.563, 2.6, 8.476], [0.828, 7.967, 15.746], [3.532, 3.884, 10.868], [7.455, 4.872, 10.848], [5.439, 8.671, 7.971], [8.641, 9.37, 10.974], [3.94, 5.146, 5.449], [1.858, 6.798, 5.858], [3.0, 5.108, 9.97], [4.308, 0.776, 6.147], [6.016, 5.408, 11.332], [8.648, 9.184, 17.917], [6.03, 9.64, 9.121], [7.02, 7.79, 6.065], [8.634, 6.672, 14.347], [3.948, 8.119, 12.563], [7.302, 1.797, 8.533], [9.774, 8.644, 10.04], [4.41, 7.724, 5.703], [0.564, 7.515, 6.535], [1.914, 4.495, 13.269], [9.622, 7.086, 5.907], [4.414, 2.258, 5.399], [3.258, 7.215, 13.753], [9.264, 0.366, 11.39], [1.221, 1.483, 9.02], [6.127, 2.892, 8.574], [3.434, 6.524, 6.185], [4.94, 4.198, 11.582], [3.928, 3.719, 7.522], [5.436, 10.142, 5.79], [4.317, 1.161, 7.739], [8.194, 6.815, 6.658], [3.628, 3.622, 5.933], [8.135, 2.38, 7.249], [2.417, 3.533, 12.03], [0.884, 2.815, 6.517], [3.536, 6.479, 7.795], [10.087, 1.454, 9.155], [1.424, 10.497, 6.596], [8.848, 4.271, 8.762], [2.868, 0.084, 5.86], [5.616, 8.594, 6.354], [9.611, 3.296, 11.067], [0.703, 9.109, 6.277], [0.055, 4.037, 16.188], [2.005, 7.854, 14.605], [4.825, 9.712, 10.273], [10.112, 3.799, 6.428], [3.843, 2.61, 9.912], [3.792, 6.417, 9.409], [1.507, 2.741, 8.033], [5.311, 6.288, 10.101], [8.382, 8.592, 12.353], [3.671, 8.856, 11.102], [3.141, 7.744, 10.051], [2.219, 3.528, 17.764], [4.769, 6.454, 17.929], [10.376, 0.85, 22.072], [8.628, 10.234, 21.785], [0.348, 4.765, 13.427], [6.876, 9.912, 23.597], [8.627, 7.51, 21.593], [8.623, 2.261, 21.586], [6.803, 5.126, 18.168], [6.827, 3.635, 19.684], [10.435, 1.125, 19.875], [5.125, 8.765, 23.174], [0.05, 8.916, 19.547], [3.25, 1.499, 15.967], [1.624, 8.766, 23.178], [1.624, 4.988, 21.787], [6.841, 1.158, 19.974], [5.125, 10.235, 21.782], [8.624, 3.512, 23.171], [3.375, 3.775, 19.919], [8.626, 4.986, 21.785], [2.404, 3.598, 14.593], [8.706, 7.795, 19.467], [3.376, 2.219, 23.541], [3.38, 7.471, 23.55], [0.147, 6.524, 16.07], [6.875, 6.099, 22.076], [1.126, 8.809, 17.134], [10.302, 10.415, 18.135], [6.539, 5.896, 16.166], [5.123, 4.987, 21.786], [6.872, 7.471, 23.545], [6.874, 2.22, 23.539], [3.416, 6.424, 19.995], [10.188, 8.871, 14.92], [5.121, 7.512, 21.59], [3.318, 8.892, 19.057], [5.123, 2.261, 21.585], [10.371, 2.218, 23.544], [1.624, 10.236, 21.785], [3.374, 0.85, 22.07], [1.622, 7.514, 21.595], [10.368, 6.393, 19.874], [8.634, 2.63, 19.427], [8.626, 8.764, 23.176], [10.242, 5.208, 17.96], [3.374, 9.912, 23.598], [1.621, 2.263, 21.588], [5.124, 3.512, 23.171], [10.377, 9.911, 23.601], [10.372, 7.469, 23.554], [1.665, 7.623, 19.402], [10.374, 6.102, 22.079], [1.727, 2.409, 19.508], [1.623, 3.514, 23.173], [6.877, 0.849, 22.07], [3.374, 6.102, 22.078], [3.522, 10.392, 17.569], [8.591, 6.43, 18.014], [3.913, 9.198, 16.143], [5.822, 8.761, 17.789], [1.419, 2.529, 16.245], [5.132, 7.768, 19.488], [5.112, 2.459, 19.467], [6.874, 4.66, 23.599], [6.75, 6.372, 19.831], [6.951, 8.947, 19.928], [3.403, 1.19, 19.9], [4.987, 3.955, 17.985], [10.374, 4.659, 23.601], [6.998, 10.32, 18.44], [3.373, 4.66, 23.601], [1.774, 6.031, 18.139], [2.226, 0.998, 12.153], [5.586, 3.673, 14.602], [9.709, 5.234, 14.781], [6.276, 5.97, 12.826], [0.002, 3.64, 19.319], [8.586, 1.154, 18.067], [10.131, 0.217, 14.507], [8.466, 3.992, 17.875], [5.297, 7.692, 16.155], [8.247, 8.516, 14.171], [1.668, 1.003, 17.919], [4.344, 6.641, 14.79], [10.488, 1.016, 16.114], [6.69, 8.541, 14.984], [4.138, 2.452, 14.494], [8.453, 0.046, 14.235], [3.86, 1.346, 12.929], [8.232, 4.195, 14.581], [3.422, 4.995, 18.531], [2.687, 5.873, 13.015], [5.236, 0.928, 17.966], [0.929, 1.038, 13.426], [6.691, 5.152, 14.468]]}, "structure_after_r2SCAN": {"cell_angstrom": [10.5, 10.5, 29.0], "elements": "O Si O O O O Si O O O Si O O Si O O Si Si Si O O Si O O O Si Si O Si O O O Si O O Si Si O O Si O Si O Si O O O O Si Si O O Si O O Si O O Si O O O O O O O Si O O O Si O O O Hf O O O O O Hf O O Hf O O Hf O O O Hf O O O Hf O O O Hf O Hf O O O O O O O O O O O Hf O O Hf Hf Hf O O Hf O O Hf Hf Hf Hf Hf Hf Hf O O O Hf Hf Hf O O O O O O Hf O O Ti O Ti O O O Ti O Sn Ti O O O O Sn O O O Ti O O O Ti", "tags": "010010001011001101110100101100110100100110001000000100100001011101101111112212221112112212212112212111222112122222112122222121222111111121111212111111111111111111111111", "positions_angstrom": [[7.891, 5.193, 6.538], [9.294, 1.795, 10.517], [6.822, 0.282, 8.267], [1.609, 0.13, 8.218], [1.683, 1.695, 10.514], [0.536, 1.276, 6.096], [8.693, 3.921, 7.202], [8.406, 7.182, 8.239], [2.545, 9.959, 11.549], [0.491, 7.145, 8.131], [8.966, 4.645, 10.308], [7.761, 1.888, 10.058], [2.058, 3.404, 5.588], [9.74, 7.282, 9.177], [9.786, 6.056, 10.284], [7.269, 9.234, 10.124], [4.563, 2.6, 8.476], [1.124, 8.25, 15.678], [3.618, 3.987, 10.838], [7.47, 4.882, 10.828], [5.439, 8.671, 7.971], [8.667, 9.413, 10.934], [3.94, 5.146, 5.449], [1.858, 6.798, 5.858], [3.068, 5.193, 9.946], [4.308, 0.776, 6.147], [6.084, 5.534, 11.309], [9.018, 9.755, 17.748], [6.03, 9.64, 9.121], [7.02, 7.79, 6.065], [8.844, 6.898, 14.35], [4.16, 8.293, 12.49], [7.302, 1.797, 8.533], [9.781, 8.668, 10.0], [4.41, 7.724, 5.703], [0.564, 7.515, 6.535], [2.094, 4.728, 13.174], [9.622, 7.086, 5.907], [4.414, 2.258, 5.399], [3.492, 7.42, 13.698], [9.291, 0.394, 11.352], [1.221, 1.483, 9.02], [6.127, 2.892, 8.574], [3.434, 6.524, 6.185], [4.989, 4.343, 11.62], [3.928, 3.719, 7.522], [5.436, 10.142, 5.79], [4.317, 1.161, 7.739], [8.194, 6.815, 6.658], [3.628, 3.622, 5.933], [8.135, 2.38, 7.249], [2.471, 3.691, 11.962], [0.884, 2.815, 6.517], [3.536, 6.479, 7.795], [10.094, 1.473, 9.152], [1.424, 10.497, 6.596], [8.848, 4.271, 8.762], [2.868, 0.084, 5.86], [5.616, 8.594, 6.354], [9.622, 3.318, 11.068], [0.703, 9.109, 6.277], [0.404, 4.346, 16.079], [2.264, 8.116, 14.521], [4.834, 9.844, 10.223], [10.112, 3.799, 6.428], [3.915, 2.676, 9.943], [3.841, 6.504, 9.391], [1.507, 2.741, 8.033], [5.37, 6.378, 10.06], [8.48, 8.672, 12.344], [3.728, 8.972, 11.065], [3.196, 7.838, 10.037], [2.662, 3.971, 17.599], [5.175, 7.096, 17.79], [10.797, 1.489, 21.907], [9.05, 10.873, 21.62], [0.533, 5.005, 13.319], [7.298, 10.551, 23.432], [9.048, 8.149, 21.428], [9.045, 2.9, 21.42], [7.219, 5.715, 18.046], [7.255, 4.242, 19.539], [10.848, 1.711, 19.727], [5.547, 9.404, 23.009], [0.421, 9.491, 19.442], [3.65, 1.885, 15.803], [2.046, 9.405, 23.012], [2.046, 5.627, 21.622], [7.266, 1.769, 19.805], [5.546, 10.874, 21.617], [9.046, 4.151, 23.006], [3.751, 4.366, 19.79], [9.047, 5.624, 21.62], [2.693, 3.882, 14.47], [9.085, 8.382, 19.303], [3.798, 2.858, 23.376], [3.801, 8.11, 23.385], [0.446, 6.803, 15.958], [7.297, 6.738, 21.911], [1.414, 9.045, 17.086], [10.688, 10.956, 18.033], [6.841, 6.297, 16.05], [5.544, 5.626, 21.621], [7.294, 8.11, 23.38], [7.296, 2.859, 23.374], [3.822, 7.026, 19.822], [10.475, 9.138, 14.862], [5.543, 8.151, 21.425], [3.676, 9.484, 18.924], [5.544, 2.9, 21.42], [10.793, 2.857, 23.379], [2.046, 10.875, 21.619], [3.796, 1.489, 21.905], [2.043, 8.153, 21.43], [10.771, 6.968, 19.68], [9.054, 3.208, 19.275], [9.048, 9.403, 23.011], [10.626, 5.749, 17.839], [3.795, 10.551, 23.432], [2.043, 2.902, 21.422], [5.545, 4.151, 23.006], [10.798, 10.55, 23.436], [10.794, 8.108, 23.388], [2.044, 8.194, 19.179], [10.796, 6.741, 21.914], [2.15, 2.932, 19.35], [2.045, 4.153, 23.008], [7.298, 1.488, 21.904], [3.795, 6.741, 21.913], [4.04, 10.91, 17.388], [8.973, 7.01, 17.863], [4.14, 9.626, 15.962], [6.015, 9.524, 17.608], [1.817, 2.9, 16.154], [5.504, 8.414, 19.344], [5.532, 3.07, 19.309], [7.296, 5.299, 23.434], [7.144, 7.008, 19.674], [7.326, 9.554, 19.727], [3.854, 1.789, 19.752], [5.386, 4.581, 17.885], [10.796, 5.298, 23.436], [7.388, 10.938, 18.266], [3.795, 5.299, 23.436], [2.183, 6.514, 17.986], [2.422, 1.163, 12.085], [5.874, 4.022, 14.536], [9.96, 5.428, 14.732], [6.429, 6.206, 12.733], [0.427, 4.187, 19.168], [9.015, 1.734, 17.922], [10.414, 0.486, 14.478], [8.873, 4.57, 17.723], [5.511, 8.149, 16.04], [8.526, 8.757, 14.141], [2.102, 1.433, 17.806], [4.588, 6.948, 14.766], [10.879, 1.348, 16.023], [6.954, 8.876, 14.906], [4.467, 2.795, 14.26], [8.741, 0.29, 14.165], [4.074, 1.609, 12.79], [8.481, 4.433, 14.508], [3.807, 5.55, 18.412], [2.912, 6.084, 12.958], [5.676, 1.602, 17.785], [1.136, 1.278, 13.338], [6.998, 5.51, 14.395]]}, "run_times": ["melt and quench of 2 cells with the learned potential PET-MAD, 64 runs (168 atoms): 2,200 to 5,316 s each on 4 vCPUs (AMD EPYC, Intel Xeon).", "r²SCAN relaxation, 128 runs (168 atoms): 105 to 1,274 s each on 16 vCPUs (AMD EPYC, Intel Xeon).", "HSE06 single point, 4 runs (168 atoms): 670 to 1,073 s each on 16 vCPUs (AMD EPYC, Intel Xeon)."]}